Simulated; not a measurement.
{"formula": "Bi2CuInSe5", "space_group": "Cmc2_1", "property": "refractive index and optical absorption", "method": {"name": "r²SCAN with spin–orbit coupling, by independent particles, with the shift that would give HSE06's gap without the coupling, and without excitons, local fields or phonons", "program": "dft", "known_error": "In our tests it missed 15 measured gaps of compounds of Tl, Pb or Bi by 0.4 eV on average, mostly too low, and eight refractive indices were 4% too high."}, "notes": ["Each transition is smeared by 0.1 eV, which limits how well an onset is placed.", "The remaining notes are on the crystal's structure and ground state.", "The ground state's band edges weren't searched for again with spin–orbit coupling, so its gap with that may be too wide. The ground state's two gaps alone don't show whether spin–orbit coupling has inverted the bands.", "r²SCAN+rVV10 puts Cu's and Ag's filled d levels too high, so such a compound's gap is typically 0.6 to 1.1 eV too narrow, and can close.", "With spin–orbit coupling a gap in r²SCAN+rVV10 is usually too narrow, unless the bands are inverted, so it needn't be nearer the real one than the gap without."], "caution": "Some of these results are doubtful; see the notes after them.", "values": {"refractive_index_at_long_wavelengths": 3.96, "electronic_permittivity": 15.7, "refractive_index_at_589_nm": 4.4, "refractive_index_at_589_nm_by_polarisation": {"along a": 4.63, "along b": 4.64, "along c": 3.9}, "birefringence_at_long_wavelengths": 0.242, "birefringence_at_589_nm": 0.74, "abbe_number": null, "onset_of_direct_absorption_at_1_per_μm_eV": 0.99, "onset_above_band_gap_eV": 0.31, "onset_of_direct_absorption_at_10_per_μm_eV": 1.47, "direct_absorption_at_589_nm_per_μm": 38, "efficiency_of_an_ideal_solar_cell_0.5_μm_thick_by_direct_absorption_percent": 18.9}, "structure": {"cell": {"a": 3.957, "b": 18.313, "c": 12.565}, "sites": [["Bi", "4a", 0, 0.0985, 0], ["Bi", "4a", 0, 0.106, 0.4041], ["Cu", "4a", 0, 0.4309, 0.1984], ["In", "4a", 0, 0.2224, 0.6492], ["Se", "4a", 0, 0.0398, 0.6006], ["Se", "4a", 0, 0.2843, 0.9881], ["Se", "4a", 0, 0.3111, 0.2813], ["Se", "4a", 0, 0.368, 0.6523], ["Se", "4a", 0, 0.4953, 0.3636]], "relaxed_in": "r²SCAN+rVV10", "starting_structure": "a calculated one from the Alexandria database"}, "ground_state": {"method": "r²SCAN+rVV10", "program": "dft", "energy_above_hull_meV_per_atom": 69, "magnetic_order": "none"}, "notes_on_the_results": {"notes": ["Every transition is moved up by 0.52 eV, which without the coupling would make the least direct gap 0.89 eV, as in HSE06. The coupling narrows r²SCAN's least direct gap by 0.21 eV, to 0.16 eV, which the shift makes 0.69 eV. It narrows r²SCAN's band gap by 0.20 eV, and the same change turns the 0.88 eV in HSE06 into 0.68 eV.", "Direct absorption that is under 1 per μm, but can still matter in a thick piece, begins at the least direct gap of 0.69 eV.", "Some polarisation reaches 1 per μm at 0.76 eV, and at 1.25 eV all of them do, a spread of 0.49 eV. By axis, it is first reached at 0.76 eV along a, 1.25 eV along b and 1.01 eV along c.", "Up to 8 eV, the mean ε₂, smoothed by 0.1 eV, has a peak of 16 at 2.5 eV.", "Light of 589 nm lies above the direct gap, so the index there is the real part of a complex one, which we haven't tested and which can change fast with the wavelength. The mean index doesn't rise from 656 nm to 486, where it is 4.48 and 3.86, so it has no Abbe number.", "Sunlight (AM1.5G) offers 61.1 mA/cm² above the band gap of 0.68 eV, of which a film 500 nm thick on a mirror, with no reflection at its front, absorbs 51.4. With only the radiative loss of a perfect absorber with that gap, a film's efficiency would be 18.9%. That is as uncertain as the absorption near the edge.", "Without the coupling, by the same functional and shift, absorption would reach 1 per μm at 1.37 eV, which is 0.49 eV above its band gap of 0.88 eV; the spread between polarisations would be 0.25 eV; at 589 nm the absorption would be 25 per μm and the index 4.78; a film's efficiency would be 18.6%.", "The shift exceeds the unshifted direct gap with the coupling, so the strength of the absorption near the edge is uncertain. The coupling could be strong enough here to have inverted the bands, which this crystal's symmetry wouldn't show. If it has, this isn't an ordinary insulator's spectrum."]}, "run_times": {"this_property": ["r²SCAN single point, 2 runs (18 atoms): 27 s (20 k-points) and 76 s (80 k-points) on 4 vCPUs (Intel Xeon).", "r²SCAN single point with band energies (18 atoms, 80 k-points, bands at 69 k-points): 43 s on 16 vCPUs (Intel Xeon).", "r²SCAN single point with band energies (18 atoms, 80 k-points, bands at 4 k-points): 49 s on 4 vCPUs (Intel Xeon).", "HSE06 single point with band energies (18 atoms, 60 k-points, bands at 4 k-points): 86 s on 32 vCPUs (Intel Xeon).", "HSE06 single point (18 atoms, 60 k-points): 67 s on 32 vCPUs (Intel Xeon).", "r²SCAN+SOC single point with band energies (18 atoms, 40 k-points, with a search for the band edges over many further k-points): 62 s on 16 vCPUs (Intel Xeon).", "r²SCAN+SOC ground state and band symmetries (18 atoms, 128 k-points): 14 min on 16 vCPUs (Intel Xeon).", "r²SCAN+SOC single point with independent-particle optics (18 atoms, 80 k-points, 640-point k-mesh for the optics, 450 bands): 19 min on 16 vCPUs (Intel Xeon).", "r²SCAN single point with independent-particle optics (18 atoms, 80 k-points, 640-point k-mesh for the optics, 225 bands): 96 s on 16 vCPUs (AMD EPYC).", "r²SCAN single point with independent-particle optics (18 atoms, 80 k-points, 225 bands, k·p interpolation between the k-points): 5.5 min on 4 vCPUs (Intel Xeon).", "Together these used 12 vCPU-hours."]}}